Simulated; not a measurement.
{"series": "the step the O vacancy + H₂ → 2 H on its cations, at the O vacancy of amorphous Al₂O₃ in a stack of Al₂O₃ on cation-terminated In₀.₅Ga₀.₅As(001), by its depth at interface 1, the upper cation-terminated (001) face of In₀.₅Ga₀.₅As under Al₂O₃", "what_changes": "its depth, and with it the local bonds and strain, which differ from site to site", "about": "These values are gathered from the members' own records, and the series may have further members that aren't given here. A pair of members is compared in the methods that have both. The methods disagree on it if two put it in opposite orders, each by more than any stated margin, and it's otherwise too close to tell if one is within that margin. Signs are counted likewise. A percentage is null where the mean size is within the margin. Agreement between methods doesn't show that they're right.", "quantities": [{"quantity": "the barrier from the start, in eV", "methods_and_checks": ["Plane-wave PAW DFT, with waves that fade out about a cutoff of 510 eV and end at 561, the one k-point (¼, ¼, ¼) and 0.01 eV of Gaussian smearing. A learned potential proposed each route, and r²SCAN and HSE06 each relaxed its ends and its elastic band, unless a member's note says otherwise. The other hybrids are single points on HSE06's path, and the other functionals on r²SCAN's. Each member has its own lowest route, so the partner atoms can differ, as well as what the series changes. A route has a start and an end. Each is this route's own local minimum, with the reactants or the products side by side, and their lowest form can lie well under it. A site alone was relaxed once from the clean stack's structure, with no search for lower forms. Against 10 measured activation energies of H₂'s reaction with dangling bonds and of the H's loss, with zero-point terms, HSE06 was 0.35 eV off on average (16% of their size). That missed our marks, but beat predicting no change between like cases. The others' mean misses were: HISS 0.36 eV (17%), r²SCAN 0.39 eV (18%). At the Si and Ge of a channel, its barriers counted from H₂ in the gas were on average 0.33 eV too low (21%), and its energies to free an H atom 0.48 eV too high (18%). Some of the measured barriers count from H₂ dissolved in the oxide, which could move that first error by 0.1 eV (6%) either way. Those are all in Si, SiGe, SiC or SiO₂, and no other material's, passivant's or step's energy was checked. On Al₂O₃ on cation-terminated In₀.₅Ga₀.₅As(001): The disorder of so small a cell leaves a built-in field of about 0.5 V/nm in the film, in HSE06, which shifts its levels with depth."], "members": [{"member": "at a depth of -0.1 Å (O106, which was bonded to one Al, one Ga and one In)", "note": "In HSE06 and r²SCAN the program warned that an end may lie above its minimum, which would make the barrier from it too low. In r²SCAN the path dips at least 0.06 eV under its end on that side of the top, so the barrier from that dip is higher.", "HSE06": 2.02, "HISS": 2.16, "r²SCAN": 1.98, "r²SCAN+rVV10": 1.98, "RPBE": 2.03}, {"member": "at a depth of 1.0 Å (O137, which was bonded to two Al)", "HSE06": 0.38, "HISS": 0.43, "r²SCAN": 0.3, "r²SCAN+rVV10": 0.31, "RPBE": 0.34}, {"member": "at a depth of 2.0 Å (O184, which was bonded to two Al and one In)", "HSE06": 0.69, "HISS": 0.7, "r²SCAN+rVV10": 0.69, "RPBE": 0.68}, {"member": "at a depth of 5.8 Å (O131, which was bonded to three Al)", "note": "In r²SCAN the start's H₂ is stretched, so it is bound to the site and not free. The two paths differ in whether O165–Al213 changes, so some of the functionals' spread may come from that.", "HSE06": 0.1, "HISS": 0.16, "r²SCAN": 0.04, "r²SCAN+rVV10": 0.04, "RPBE": 0.07}]}, {"quantity": "the reverse barrier, in eV", "methods_and_checks": ["Plane-wave PAW DFT, with waves that fade out about a cutoff of 510 eV and end at 561, the one k-point (¼, ¼, ¼) and 0.01 eV of Gaussian smearing. A learned potential proposed each route, and r²SCAN and HSE06 each relaxed its ends and its elastic band, unless a member's note says otherwise. The other hybrids are single points on HSE06's path, and the other functionals on r²SCAN's. Each member has its own lowest route, so the partner atoms can differ, as well as what the series changes. A route has a start and an end. Each is this route's own local minimum, with the reactants or the products side by side, and their lowest form can lie well under it. A site alone was relaxed once from the clean stack's structure, with no search for lower forms. Against 10 measured activation energies of H₂'s reaction with dangling bonds and of the H's loss, with zero-point terms, HSE06 was 0.35 eV off on average (16% of their size). That missed our marks, but beat predicting no change between like cases. The others' mean misses were: HISS 0.36 eV (17%), r²SCAN 0.39 eV (18%). At the Si and Ge of a channel, its barriers counted from H₂ in the gas were on average 0.33 eV too low (21%), and its energies to free an H atom 0.48 eV too high (18%). Some of the measured barriers count from H₂ dissolved in the oxide, which could move that first error by 0.1 eV (6%) either way. Those are all in Si, SiGe, SiC or SiO₂, and no other material's, passivant's or step's energy was checked. On Al₂O₃ on cation-terminated In₀.₅Ga₀.₅As(001): The disorder of so small a cell leaves a built-in field of about 0.5 V/nm in the film, in HSE06, which shifts its levels with depth."], "members": [{"member": "at a depth of -0.1 Å (O106, which was bonded to one Al, one Ga and one In)", "note": "In HSE06 and r²SCAN the program warned that an end may lie above its minimum, which would make the barrier from it too low. In r²SCAN the path dips at least 0.06 eV under its end on that side of the top, so the barrier from that dip is higher.", "HSE06": 0.84, "r²SCAN": 0.82, "r²SCAN+rVV10": 0.81, "RPBE": 0.68}, {"member": "at a depth of 1.0 Å (O137, which was bonded to two Al)", "HSE06": 1.7, "HISS": 1.94, "r²SCAN": 1.7, "r²SCAN+rVV10": 1.67, "RPBE": 1.44}, {"member": "at a depth of 2.0 Å (O184, which was bonded to two Al and one In)", "HSE06": 1.8, "HISS": 2.08, "r²SCAN": 1.79, "r²SCAN+rVV10": 1.77, "RPBE": 1.42}, {"member": "at a depth of 5.8 Å (O131, which was bonded to three Al)", "note": "In r²SCAN the start's H₂ is stretched, so it is bound to the site and not free. The two paths differ in whether O165–Al213 changes, so some of the functionals' spread may come from that.", "HSE06": 1.97, "HISS": 2.21, "r²SCAN": 2.0, "r²SCAN+rVV10": 1.98, "RPBE": 1.67}]}, {"quantity": "the reaction energy, in eV", "methods_and_checks": ["Plane-wave PAW DFT, with waves that fade out about a cutoff of 510 eV and end at 561, the one k-point (¼, ¼, ¼) and 0.01 eV of Gaussian smearing. A learned potential proposed each route, and r²SCAN and HSE06 each relaxed its ends and its elastic band, unless a member's note says otherwise. The other hybrids are single points on HSE06's path, and the other functionals on r²SCAN's. Each member has its own lowest route, so the partner atoms can differ, as well as what the series changes. A route has a start and an end. Each is this route's own local minimum, with the reactants or the products side by side, and their lowest form can lie well under it. A site alone was relaxed once from the clean stack's structure, with no search for lower forms. Against 10 measured activation energies of H₂'s reaction with dangling bonds and of the H's loss, with zero-point terms, HSE06 was 0.35 eV off on average (16% of their size). That missed our marks, but beat predicting no change between like cases. The others' mean misses were: HISS 0.36 eV (17%), r²SCAN 0.39 eV (18%). At the Si and Ge of a channel, its barriers counted from H₂ in the gas were on average 0.33 eV too low (21%), and its energies to free an H atom 0.48 eV too high (18%). Some of the measured barriers count from H₂ dissolved in the oxide, which could move that first error by 0.1 eV (6%) either way. Those are all in Si, SiGe, SiC or SiO₂, and no other material's, passivant's or step's energy was checked. On Al₂O₃ on cation-terminated In₀.₅Ga₀.₅As(001): The disorder of so small a cell leaves a built-in field of about 0.5 V/nm in the film, in HSE06, which shifts its levels with depth."], "members": [{"member": "at a depth of -0.1 Å (O106, which was bonded to one Al, one Ga and one In)", "note": "In HSE06 and r²SCAN the program warned that an end may lie above its minimum, which would make the barrier from it too low. In r²SCAN the path dips at least 0.06 eV under its end on that side of the top, so the barrier from that dip is higher.", "HSE06": 1.19, "HISS": 1.16, "r²SCAN": 1.16, "r²SCAN+rVV10": 1.18, "RPBE": 1.35}, {"member": "at a depth of 1.0 Å (O137, which was bonded to two Al)", "HSE06": -1.32, "HISS": -1.51, "r²SCAN": -1.4, "r²SCAN+rVV10": -1.37, "RPBE": -1.1}, {"member": "at a depth of 2.0 Å (O184, which was bonded to two Al and one In)", "HSE06": -1.11, "HISS": -1.38, "r²SCAN": -1.13, "r²SCAN+rVV10": -1.08, "RPBE": -0.74}, {"member": "at a depth of 5.8 Å (O131, which was bonded to three Al)", "note": "In r²SCAN the start's H₂ is stretched, so it is bound to the site and not free. The two paths differ in whether O165–Al213 changes, so some of the functionals' spread may come from that.", "HSE06": -1.87, "HISS": -2.06, "r²SCAN": -1.95, "r²SCAN+rVV10": -1.94, "RPBE": -1.6}], "agreement": {"margin": 0.05, "all methods": {"on_each_member's_sign": {"agree": 4, "disagree": 0}, "on_each_pair's_order": {"agree": 6, "disagree": 0}}, "HISS against HSE06": {"on_each_member's_sign": {"agree": 4, "disagree": 0}, "on_each_pair's_order": {"agree": 6, "disagree": 0}, "mean_difference": -0.17, "mean_absolute_difference_as_percent_of_the_mean_size": 12.4, "mean_absolute_difference_in_changes_between_members_as_percent_of_their_mean_size": 7.7}, "r²SCAN against HSE06": {"on_each_member's_sign": {"agree": 4, "disagree": 0}, "on_each_pair's_order": {"agree": 6, "disagree": 0}, "mean_difference": -0.0525, "mean_absolute_difference_as_percent_of_the_mean_size": 3.8, "mean_absolute_difference_in_changes_between_members_as_percent_of_their_mean_size": 2.4}, "r²SCAN+rVV10 against HSE06": {"on_each_member's_sign": {"agree": 4, "disagree": 0}, "on_each_pair's_order": {"agree": 6, "disagree": 0}, "mean_difference": -0.025, "mean_absolute_difference_as_percent_of_the_mean_size": 2.9, "mean_absolute_difference_in_changes_between_members_as_percent_of_their_mean_size": 3.6}, "RPBE against HSE06": {"on_each_member's_sign": {"agree": 4, "disagree": 0}, "on_each_pair's_order": {"agree": 6, "disagree": 0}, "mean_difference": 0.255, "mean_absolute_difference_as_percent_of_the_mean_size": 18.6, "mean_absolute_difference_in_changes_between_members_as_percent_of_their_mean_size": 7.2}}}, {"quantity": "the top's height over the separated reactants, with the site neutral, any molecule in the gas and any carrier at the band edge of In₀.₅Ga₀.₅As, in eV", "methods_and_checks": ["Plane-wave PAW DFT, with waves that fade out about a cutoff of 510 eV and end at 561, the one k-point (¼, ¼, ¼) and 0.01 eV of Gaussian smearing. A learned potential proposed each route, and r²SCAN and HSE06 each relaxed its ends and its elastic band, unless a member's note says otherwise. The other hybrids are single points on HSE06's path, and the other functionals on r²SCAN's. Each member has its own lowest route, so the partner atoms can differ, as well as what the series changes. A route has a start and an end. Each is this route's own local minimum, with the reactants or the products side by side, and their lowest form can lie well under it. A site alone was relaxed once from the clean stack's structure, with no search for lower forms. Against 10 measured activation energies of H₂'s reaction with dangling bonds and of the H's loss, with zero-point terms, HSE06 was 0.35 eV off on average (16% of their size). That missed our marks, but beat predicting no change between like cases. The others' mean misses were: HISS 0.36 eV (17%), r²SCAN 0.39 eV (18%). At the Si and Ge of a channel, its barriers counted from H₂ in the gas were on average 0.33 eV too low (21%), and its energies to free an H atom 0.48 eV too high (18%). Some of the measured barriers count from H₂ dissolved in the oxide, which could move that first error by 0.1 eV (6%) either way. Those are all in Si, SiGe, SiC or SiO₂, and no other material's, passivant's or step's energy was checked. On Al₂O₃ on cation-terminated In₀.₅Ga₀.₅As(001): The disorder of so small a cell leaves a built-in field of about 0.5 V/nm in the film, in HSE06, which shifts its levels with depth."], "members": [{"member": "at a depth of -0.1 Å (O106, which was bonded to one Al, one Ga and one In)", "note": "In HSE06 and r²SCAN the program warned that an end may lie above its minimum, which would make the barrier from it too low. In r²SCAN the path dips at least 0.06 eV under its end on that side of the top, so the barrier from that dip is higher.", "HSE06": 2.11, "HISS": 2.21, "r²SCAN": 1.99, "r²SCAN+rVV10": 1.88, "RPBE": 2.32}, {"member": "at a depth of 1.0 Å (O137, which was bonded to two Al)"}, {"member": "at a depth of 2.0 Å (O184, which was bonded to two Al and one In)"}, {"member": "at a depth of 5.8 Å (O131, which was bonded to three Al)", "note": "In r²SCAN the start's H₂ is stretched, so it is bound to the site and not free. The two paths differ in whether O165–Al213 changes, so some of the functionals' spread may come from that."}]}]}